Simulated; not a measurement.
{"step": "Ti(CH3NCH2)(N(CH3)2)Cl2* → Ti(N(CH3)2)Cl2* + CH3NCH2*", "face": "TiN(100)", "about": "Part of a network of reactions for the thermal atomic layer deposition of TiN on itself. The slab was cut from the crystal at rev-vdW-DF2's lattice (a = 4.230 Å), and is 6.4 Å thick, with its lowest 50% of atoms held and N and Ti outermost. In rev-vdW-DF2 it had the lowest surface energy of 6 endings with the film's own formula, of 6 low-index faces that aren't polar, each in its smallest cell. In rev-vdW-DF2's tests of this slab with Cl, CO and an adatom, a finer k-mesh than the energies' moved an energy of adsorption by up to 0.03 eV (1.4%), a wider cell (where the site was the same) by 0.010 eV (0.5%), and more held layers by 0.12 eV (6.2%), where the percentages are of those energies' mean size. Its low work function can bring the program's warning of density in the vacuum, but 7.5 Å more vacuum moved the energies of NH₃, NH₂ and Br by under 0.001 eV (0.1% of their binding). Vibrations are taken on a rigid slab, so by the reduced mass the stretch of a bond to one of its N, other than H's, can be a quarter or more too low.", "method": "Plane-wave PAW DFT in our DFT code. rev-vdW-DF2 made the structures and vibrations, from starts that learned potentials proposed, and r²SCAN+rVV10, optB88-vdW and RPBE are single points on those structures. optB88-vdW is close kin to rev-vdW-DF2, so their agreement shows little, and RPBE has no dispersion, so it binds large fragments too weakly. A star marks what is adsorbed. Each fragment is alone in its cell on a clean face, where a film that grows is crowded and rough. Energies are electronic, with no zero-point energy unless they say so. The slab is Ti48N48, with its lowest 48 atoms held, in a cell of 1.07 nm² by 25 Å, with a dipole correction. Its k-mesh is 2×2 shifted for structures and 3×3 for energies, which are extrapolated from a Gaussian smearing of 0.2 eV. Each energy had a search for lower electronic states. rev-vdW-DF2's also tested for a magnet, and the other methods have spin only where it found one. Wavenumbers are with the slab held still, so by the reduced mass the stretch of a bond to one of its atoms is too low, by up to about half where that atom is much the lighter. Reactants and products are each at their lowest found, and apart, from runs that aren't among those timed here. Atoms count as bonded within 1.22 times the sum of their covalent radii plus 0.1 Å, and hollows of different stacking aren't told apart.", "search": "The learned potential PET-MAD began 18 scans and 40 guesses with the bonds half made, and refined the lowest, which it also tried at 24 other places. Another learned potential climbed from 32 copies of the lowest tops. DFT tried 1 of the lowest paths, and a lower one may exist. Moves between sites and conformers are taken to be faster than the step. One calculator jumped between all these structures, which is the likely cause of any warning on its trajectory's energy.", "known_errors": ["Against 15 barriers of small molecules on Ru, Rh, Ir and NiAl, derived from measurements (three are those of functionals that match molecular beams, one of them RPBE), the mean absolute error was 0.41 eV (46% of the mean size) in rev-vdW-DF2, 0.50 (55%) in r²SCAN+rVV10, 0.35 (39%) in optB88-vdW and 0.16 (18%) in RPBE. On average rev-vdW-DF2 put the 7 from the gas 0.56 eV (77%) too low, the 5 splittings on the surface 0.29 eV (31%) too low and the 3 recombinations 0.28 eV (22%) too high. In rev-vdW-DF2, 29 differences between them of over 0.2 eV (0.87 on average) were 58% off, and 86% had the right sign. So rev-vdW-DF2 missed our pass mark (0.2 eV and 25%, with differences under 50% off and 85% right in sign). RPBE met it. Trends between faces are barely tested. No measured case had a halogen, a precursor or a large ligand, or was on Mo or a silicide.", "In all 26 whole reactions that were checked against tabulated enthalpies (of metal halides, carbonyls and RuO₄), all four methods put the way from the gaseous precursor to the film too far uphill, by a mean 1.6 to 1.9 eV a molecule (47% to 57% of the mean size). Their spread doesn't show this error, and how it's shared among the steps is unknown.", "A random 162 steps were searched again on PET-MAD alone, about three times as hard and from another seed. In rev-vdW-DF2 its top was over 0.1 eV lower (about 14% of a typical barrier) in 24, and that much higher in 11. Only 10 of the lower ones were converged saddles that lead to the products, and those were at most 0.5 eV lower.", "As a test of the program alone, VASP made r²SCAN+rVV10 single points on the same structures for 1099 steps of smaller fragments without spin. Its barriers differed from our DFT code's by a mean 0.004 eV (0.6% of their mean size), and by at most 0.03."], "outcome": "The top is a saddle that was converged on DFT's forces, with a negative curvature along its mode. DFT relaxations from its two sides gave the structures before and after it. Those could stop at 0.05 eV/Å, so either may be a shelf and no true minimum.", "top_above_the_reactants_eV": {"rev-vdW-DF2": 1.12, "r²SCAN+rVV10": 1.26, "optB88-vdW": 1.08, "RPBE": 1.15, "range": "0.18 eV, 16% of their mean size (0.18 eV without RPBE)"}, "reaction_energy_eV": {"rev-vdW-DF2": 1.05, "r²SCAN+rVV10": 1.33, "optB88-vdW": 1.05, "RPBE": 0.88, "range": "0.45 eV, 42% of their mean size (0.28 eV without RPBE)", "signs": "agree"}, "rates": {"about": "By transition-state theory, at kT/h over the highest in free energy of the top and the two sides, with no tunnelling, diffusion or count of equivalent paths. Where two fragments meet, a constant is per site, and is to be multiplied by both coverages. The adsorbate's atoms vibrate harmonically on a rigid slab, with imaginary modes and those under 50 cm⁻¹ raised to that, which understates the entropy of what is loosely bound.", "°C": [200, 300, 400], "forward": {"rev-vdW-DF2_zero_point_change_to_the_top_eV": -0.03, "rev-vdW-DF2_prefactor_over_the_top_at_300_°C_per_s": "3.1e+13", "log10_rate_constant_per_s": {"rev-vdW-DF2": [1.7, 3.9, 5.3], "r²SCAN+rVV10": [0.3, 2.7, 4.3], "optB88-vdW": [2.2, 4.2, 5.7], "RPBE": [1.5, 3.6, 5.2], "range": [1.9, 1.5, 1.4], "range_without_RPBE": [1.9, 1.5, 1.4]}}, "backward": {"rev-vdW-DF2_zero_point_change_to_the_top_eV": -0.03, "rev-vdW-DF2_prefactor_over_the_top_at_300_°C_per_s": "7.2e+11", "log10_rate_constant_per_s": {"rev-vdW-DF2": [11.4, 11.4, 11.5], "r²SCAN+rVV10": [12.9, 12.7, 12.6], "optB88-vdW": [11.8, 11.8, 11.8], "RPBE": [9.2, 9.7, 10.0], "range": [3.7, 3.0, 2.6], "range_without_RPBE": [1.5, 1.3, 1.1]}}}, "in_rev-vdW-DF2": {"apart": {"Ti(CH3NCH2)(N(CH3)2)Cl2*": "Ti to 1 N and 4 Ti; C to 1 Ti; N to 1 Ti; Cl to 1 Ti (×2)", "Ti(N(CH3)2)Cl2*": "Ti to 1 N and 4 Ti; N to 1 Ti; Cl to 1 Ti (×2)", "CH3NCH2*": "N to 1 Ti"}, "along_the_path": {"before": {"eV_against_the_top_on_the_structures_mesh": -0.33, "parting_Ti1–C2_Å": 2.49, "bonded": "Ti to 1 N and 4 Ti; C to 1 Ti; N to 1 Ti (×2); Cl to 1 Ti (×2)"}, "top": {"eV_against_the_top_on_the_structures_mesh": 0.0, "parting_Ti1–C2_Å": 3.49, "bonded": "Ti to 1 N and 4 Ti; N to 1 Ti (×2); Cl to 1 Ti (×2)"}, "after": {"eV_against_the_top_on_the_structures_mesh": -0.08, "parting_Ti1–C2_Å": 4.34, "bonded": "Ti to 1 N and 4 Ti; N to 1 Ti (×2); Cl to 1 Ti (×2)"}}, "at_the_top": {"bonds_to_the_slab_Å": {"Ti1–N(s)": [1.92], "Ti1–Ti(s)": [2.86, 2.91, 3.0, 3.12], "N5–Ti(s)": [2.18], "N14–Ti(s)": [2.27], "Cl19–Ti(s)": [2.58], "Cl20–Ti(s)": [2.6]}, "own_bonds_Å": {"C2–N5": 1.32, "N5–C6": 1.46, "Ti1–N14": 2.08, "C10–N14": 1.47, "N14–C15": 1.47, "Ti1–Cl19": 2.38, "Ti1–Cl20": 2.38}, "bader_charge_e": -0.71, "bader_charges_e": {"Ti1": 1.56, "C2": 0.42, "N5": -1.13, "C6": 0.34, "C10": 0.3, "N14": -1.17, "C15": 0.31, "Cl19": -0.67, "Cl20": -0.7}, "work_function_eV": {"clean": 3.17, "with_it": 3.4}, "d_band_centre_of_the_bonded_atoms_when_clean_eV": 0.79, "moment_of_the_cell_μB": 0.54, "largest_move_of_a_slab_atom_Å": 0.16, "wavenumbers_cm-1": "45i 68 79 86 95 101 119 131 147 154 162 165 181 190 229 241 257 270 277 292 332 350 359 393 502 524 595 758 902 934 1015 1060 1064 1072 1088 1109 1189 1197 1317 1370 1380 1395 1408 1417 1425 1432 1439 1449 1474 2809 2860 2887 2892 2907 2952 2977 2997 3027 3038 3071", "structure_Å": "Ti1 0.00 0.00 1.96; C2 1.42 -3.12 2.58; H3 0.53 -3.54 2.09; H4 1.30 -2.69 3.58; N5 2.61 -3.48 2.13; C6 3.75 -3.18 2.99; H7 3.44 -3.07 4.04; H8 4.25 -2.25 2.67; H9 4.48 -4.00 2.92; C10 -2.97 0.28 2.87; H11 -3.99 -0.13 2.70; H12 -2.82 0.36 3.96; H13 -2.91 1.28 2.44; N14 -1.97 -0.61 2.26; C15 -2.12 -1.93 2.89; H16 -1.39 -2.65 2.51; H17 -3.13 -2.35 2.69; H18 -2.03 -1.86 3.99; Cl19 -0.39 2.27 2.54; Cl20 2.30 0.22 2.55; Ti(s) -2.07 -0.57 0.00; Ti(s) 0.50 -2.29 -0.10; Ti(s) 2.21 0.30 -0.05; Ti(s) -0.36 2.03 -0.03; N(s) 0.07 -0.13 0.05; Ti(s) 2.96 -3.86 0.01"}}, "notes": ["In r²SCAN+rVV10 the top lies below the reactants or the products, so the barrier is only the rise to the higher of those."], "run_times": ["a search for a fragment's poses with the learned potential PET-MAD (116 atoms): 777 s on 16 vCPUs (AMD EPYC).", "a search for a step's saddles with the learned potential PET-MAD (116 atoms): 2,025 s on 16 vCPUs (Intel Xeon).", "rev-vdW-DF2 search for a saddle and its ends in our DFT code, with the learned potential PET-MAD choosing the steps (116 atoms): 758 s on 16 vCPUs (AMD EPYC).", "rev-vdW-DF2 relaxation of a slab in our DFT code (96 atoms): 72 s on 16 vCPUs (Intel Xeon).", "rev-vdW-DF2 single point on a slab in our DFT code, with a search for lower electronic states, 3 runs (96 to 116 atoms): 53 to 2,446 s each on 16 vCPUs (AMD EPYC, Intel Xeon).", "r²SCAN+rVV10 single point on a slab in our DFT code, with a search for lower electronic states (96 atoms): 141 s on 16 vCPUs (AMD EPYC).", "optB88-vdW single point on a slab in our DFT code, with a search for lower electronic states (96 atoms): 53 s on 16 vCPUs (AMD EPYC).", "RPBE single point on a slab in our DFT code, with a search for lower electronic states (96 atoms): 125 s on 16 vCPUs (Intel Xeon).", "searches for saddles and their ends with a learned potential, and not DFT (116 atoms): 28 s on one shared H100.", "r²SCAN+rVV10 single point on a slab in our DFT code, with a search for lower electronic states (116 atoms): 272 s on 32 vCPUs (AMD EPYC).", "optB88-vdW single point on a slab in our DFT code, with a search for lower electronic states (116 atoms): 529 s on 32 vCPUs (Intel Xeon).", "RPBE single point on a slab in our DFT code, with a search for lower electronic states (116 atoms): 154 s on 32 vCPUs (AMD EPYC).", "rev-vdW-DF2 force constants of an adsorbate by finite differences in our DFT code, 4 runs (116 atoms): 525 to 1,802 s each on 16 vCPUs (AMD EPYC, Intel Xeon)."]}